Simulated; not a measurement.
{"formula": "BaMgGa2", "space_group": "P2_1/m", "property": "relaxed structure and formation energy", "method": {"name": "r²SCAN", "program": "dft", "known_error": "On alloys and other crystals with few anions or none in our tests, it missed measured formation enthalpies by 0.05 eV per atom and volumes by 1.5% on average. Its competing phases and elements may have used any of our builds. Put on one zero, their energies agreed within 0.13 meV per atom in nine of ten, but about one magnetic run in fifty ended in another state."}, "notes": ["A learned potential took the relaxation's first steps, and DFT finished it. No distortion of lower symmetry was looked for, except any that an order of spins or orbitals brings, so the crystal may be unstable against one.", "The hull is built from a list of measured and predicted phases of these elements, in the same method. Most of those were relaxed by a learned potential and then loosely by DFT, which in a few left the potential's cell as it was.", "The states at the Fermi level are averaged over about 0.1 eV.", "The formation energy is relative to bcc Ba, hcp Mg and α-Ga.", "Our list of phases has no other structure of this formula, so none was compared."], "caution": "Some of these results are doubtful; see the notes after them.", "structure": {"cell": {"a": 4.722, "b": 7.151, "c": 6.761, "beta": 89.69}, "sites": [["Ba", "2e", 0.2394, 0.25, 0.1301], ["Mg", "2e", 0.8031, 0.25, 0.578], ["Ga", "4f", 0.3041, 0.0647, 0.6504]], "relaxed_in": "r²SCAN", "before_relaxation": {"source": "a calculated one from the Alexandria database", "space_group": "P2_1/m", "cell": {"a": 4.638, "b": 7.268, "c": 6.925, "beta": 108.75}, "sites": [["Ba", "2e", 0.0692, 0.25, 0.1216], ["Mg", "2e", 0.7757, 0.25, 0.5474], ["Ga", "4f", 0.3471, 0.071, 0.6946]]}}, "values": {"formation_energy_eV_per_atom": -0.376, "energy_above_hull_meV_per_atom": 83, "cohesive_energy_eV_per_atom": 2.73, "band_gap_eV": 0.0, "states_at_fermi_level_per_eV_per_atom": 0.38, "unenhanced_sommerfeld_coefficient_mJ_per_K2_per_mol_of_atoms": 0.9, "density_g_per_cm3": 4.38, "volume_Å3_per_atom": 28.54, "magnetic_order": "none", "dimensions_of_bonding": 3, "is_polar": false, "nearest_neighbours_Å": {"Ga–Ga": 2.65, "Mg–Ga": 2.75, "Ba–Ga": 3.46}, "neighbours": {"Ba": "8 Ga at 3.46 to 3.77 Å and 5 Mg at 3.65 to 4.27 Å", "Mg": "6 Ga (2 at 2.75, 2 at 2.76 and 2 at 2.78 Å), 5 Ba at 3.65 to 4.27 Å and 2 Mg at 4.16 Å", "Ga": "2 Ga at 2.65 and 2.89 Å, 3 Mg (1 at 2.75, 1 at 2.76 and 1 at 2.78 Å) and 4 Ba at 3.46 to 3.77 Å [1 more Ga at 3.65 Å]"}, "lowest_mixture_of_other_formulas": [{"formula": "BaMg2Ga2", "space_group": "I4/mmm", "share_of_atoms": 0.625, "formation_energy_eV_per_atom": -0.389, "structure_is_from": "OQMD"}, {"formula": "BaGa2", "space_group": "P6/mmm", "share_of_atoms": 0.375, "formation_energy_eV_per_atom": -0.577, "structure_is_from": "the Materials Project"}], "energy_above_that_mixture_meV_per_atom": 83}, "notes_on_the_results": {"notes": ["The crystal's relaxation moved far from the starting structure.", "No moments survive from a start with parallel spins."]}, "run_times": {"relaxation_and_ground_state": ["The learned potential PET-MAD, first guess at the structure, which DFT may not use (8 atoms): 12 s on 4 vCPUs (Intel Xeon).", "r²SCAN single point, 3 runs (8 atoms): from 16 s (144 k-points, light settings) to 24 s (144 k-points, spin-polarised, light settings) on 4 vCPUs (Intel Xeon), summing to 60 s.", "r²SCAN single point (8 atoms, 400 k-points): 21 s on 16 vCPUs (Intel Xeon).", "r²SCAN relaxation, 2 runs (8 atoms): 9 s (200 k-points, 7 steps) and 29 s (192 k-points, 15 steps) on 16 vCPUs.", "r²SCAN single point with band energies (8 atoms, 192 k-points, bands at 304 k-points): 8 s on 16 vCPUs (Intel Xeon).", "Together these used 23 vCPU-minutes."]}}